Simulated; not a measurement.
{"material": "amorphous Ga₀.₇Ta₀.₃O₁.₈ on InP", "family": "amorphous insulators on silicon, germanium and other cubic channels", "design": {"channel": "InP", "host": "Ga", "guest": "Ta", "share": 0.3, "nitrogen": 0}, "what": "one periodic stack of amorphous Ga₀.₇Ta₀.₃O₁.₈ and InP(001), with two interfaces", "formula": "Ga39In48Ta17O113P40", "method": "A stack is periodic, with two abrupt interfaces on InP(001), and has no native oxide, interlayer, hydrogen or fixed charge. Both of the channel's faces end in In. The insulator has just enough extra anions to take the electrons of the faces' cut bonds. The insulator was melted and quenched between the faces by the learned potential PET-MAD, with every mass set to 25 u, under restraints that keep the channel whole, its back bonds free of anions, the anions apart and the film unpolarised. Then r²SCAN relaxed it for up to about eight steps at one k-point, with the channel's inner planes held, and lined up the two sides by the potentials at their atoms. The insulator's edges are medians over 6 cells of the glass alone, which PET-MAD quenched and r²SCAN relaxed. They are from PBE0 with 1/ε∞ of exact exchange, in one snapshot of PET-MAD's zero-point and 300 K vibrations. The channel's edges are HSE06's at r²SCAN's lattice, with the valence edge raised as spin–orbit coupling raises r²SCAN's. The code is our DFT code, but for the channel's lattice and spin–orbit shift and the glass's ε∞, which are VASP's.", "check_against_measurements": {"summary": "This method failed its check, against internal photoemission from one group on 12 channels and photoemission from seven groups on silicon. Between channels, a change in the insulator's conduction edge over the channel's valence edge was 0.68 eV off (root mean square), where 0.5 was allowed and predicting no change gives 0.70. A change of insulator was 0.69 eV off for electrons, against 0.64, and 0.87 for holes, against 0.92. Without silica, both were about twice as far off as predicting no change. Against internal photoemission, the conduction edges of insulators other than silica lay 0.5 eV too low on silicon, on average, and 0.5 eV too high on germanium. Barriers for holes were 0.7 eV too high on average, and Al₂O₃'s and HfO₂'s on silicon 0.9 to 2.3 eV too high. Nine of the alloy channels weren't compared, SiGe among them. The channel's gap, which the barrier for electrons subtracts, is unchecked, as are the density, the permittivity and the bonds.", "properties": {}}, "caveats": ["The potential feels no long-range field, and it sets where the ions near the interface end up, and so the interface's dipole. Melting eight pairs again in r²SCAN moved their mean barriers by up to 0.7 eV, and the standard errors leave that out.", "A stack has a gap if r²SCAN gives it over 0.3 eV at its one k-point. The others are averaged in, and the mean is unsound if they are the majority.", "By our own rule, a cell is partly crystallised if its cations' strongest Bragg peak is over half a perfect crystal's. Glassy ones have 0.15 to 0.4 of it, and some lie between.", "The hybrid's gaps of these glasses can miss those of real films by about 2 eV either way. Silica's is 9.9 eV against a measured 8.9 (Afanas'ev and Stesmans, 2000)."], "this_stack": {"electron_barrier_ev": 1.46, "hole_barrier_ev": 2.865, "r2scan_gap_at_one_k_point_ev": 1.44}, "mean_of_all_stacks": {"electron_barrier_ev": 1.548, "hole_barrier_ev": 2.777, "percent_with_a_gap": 100.0}, "partly_crystallised": false, "strongest_bragg_peak_of_the_cations": 0.25, "mean_atom_of_the_channel_faces": {"bonds_to_insulator_anions": 2.5, "bonds_to_insulator_cations": 0.5, "bonds_along_the_face": 0.0, "share_with_under_four_bonds": 0.0}, "largest_force_left_ev_angstrom": 0.148, "quench_ps": 14.7, "structure_from_learned_potential": {"lattice_angstrom": [[11.81, 0.0, 0.0], [0.0, 11.81, 0.0], [0.0, 0.0, 32.887]], "sites_fractional": [["In", 0.9854, 0.0044, 0.4449], ["In", 0.2811, 0.2755, 0.4588], ["In", 0.0251, 0.5092, 0.4441], ["In", 0.2117, 0.7668, 0.4673], ["In", 0.4811, 0.9815, 0.4441], ["In", 0.766, 0.2897, 0.4458], ["In", 0.4891, 0.5125, 0.4426], ["In", 0.7847, 0.7594, 0.4538], ["P", 0.1518, 0.3771, 0.4033], ["P", 0.3764, 0.1322, 0.4044], ["P", 0.1215, 0.8766, 0.4058], ["P", 0.3583, 0.6458, 0.4079], ["P", 0.6222, 0.3843, 0.3992], ["P", 0.8673, 0.1345, 0.4012], ["P", 0.6353, 0.8668, 0.4084], ["P", 0.8825, 0.6263, 0.4038], ["In", 0.0091, 0.2558, 0.3604], ["In", 0.2508, 0.0019, 0.3609], ["In", 0.0036, 0.7542, 0.3588], ["In", 0.2611, 0.5096, 0.3585], ["In", 0.5001, 0.2493, 0.3583], ["In", 0.7483, 0.9987, 0.3596], ["In", 0.5, 0.7489, 0.3612], ["In", 0.7546, 0.5058, 0.3578], ["P", 0.125, 0.125, 0.3142], ["P", 0.375, 0.375, 0.3142], ["P", 0.125, 0.625, 0.3142], ["P", 0.375, 0.875, 0.3142], ["P", 0.625, 0.125, 0.3142], ["P", 0.875, 0.375, 0.3142], ["P", 0.625, 0.625, 0.3142], ["P", 0.875, 0.875, 0.3142], ["In", 0.0, 0.0, 0.2693], ["In", 0.25, 0.25, 0.2693], ["In", 0.0, 0.5, 0.2693], ["In", 0.25, 0.75, 0.2693], ["In", 0.5, 0.0, 0.2693], ["In", 0.75, 0.25, 0.2693], ["In", 0.5, 0.5, 0.2693], ["In", 0.75, 0.75, 0.2693], ["P", 0.125, 0.375, 0.2244], ["P", 0.375, 0.125, 0.2244], ["P", 0.125, 0.875, 0.2244], ["P", 0.375, 0.625, 0.2244], ["P", 0.625, 0.375, 0.2244], ["P", 0.875, 0.125, 0.2244], ["P", 0.625, 0.875, 0.2244], ["P", 0.875, 0.625, 0.2244], ["In", 0.0, 0.25, 0.1796], ["In", 0.25, 0.0, 0.1796], ["In", 0.0, 0.75, 0.1796], ["In", 0.25, 0.5, 0.1796], ["In", 0.5, 0.25, 0.1796], ["In", 0.75, 0.0, 0.1796], ["In", 0.5, 0.75, 0.1796], ["In", 0.75, 0.5, 0.1796], ["P", 0.125, 0.125, 0.1347], ["P", 0.375, 0.375, 0.1347], ["P", 0.125, 0.625, 0.1347], ["P", 0.375, 0.875, 0.1347], ["P", 0.625, 0.125, 0.1347], ["P", 0.875, 0.375, 0.1347], ["P", 0.625, 0.625, 0.1347], ["P", 0.875, 0.875, 0.1347], ["In", 0.9912, 0.011, 0.0894], ["In", 0.2533, 0.2497, 0.0869], ["In", 0.9963, 0.5024, 0.0896], ["In", 0.2528, 0.7484, 0.0929], ["In", 0.4947, 0.0073, 0.0885], ["In", 0.7485, 0.2504, 0.0863], ["In", 0.4986, 0.4964, 0.0886], ["In", 0.7545, 0.7481, 0.0917], ["P", 0.1239, 0.3804, 0.0438], ["P", 0.376, 0.128, 0.0374], ["P", 0.1257, 0.878, 0.0533], ["P", 0.3731, 0.6285, 0.0451], ["P", 0.6201, 0.3745, 0.0391], ["P", 0.8719, 0.128, 0.0359], ["P", 0.6264, 0.8746, 0.0514], ["P", 0.8818, 0.6357, 0.0457], ["In", 0.9974, 0.2761, 0.9927], ["In", 0.2667, 0.9583, 0.0025], ["In", 0.0038, 0.7809, 0.9995], ["In", 0.2126, 0.5423, 0.0027], ["In", 0.5178, 0.2327, 0.9863], ["In", 0.7504, 0.9669, 0.9985], ["In", 0.515, 0.7426, 0.0035], ["In", 0.7354, 0.5323, 0.0038], ["Ga", 0.0919, 0.6578, 0.9162], ["Ga", 0.8659, 0.6719, 0.7115], ["O", 0.7974, 0.1432, 0.6863], ["Ga", 0.9508, 0.217, 0.6851], ["Ga", 0.1777, 0.2266, 0.7537], ["Ta", 0.5697, 0.3514, 0.6879], ["O", 0.5862, 0.9147, 0.7908], ["Ga", 0.6792, 0.1026, 0.7221], ["O", 0.2611, 0.8205, 0.7071], ["Ga", 0.445, 0.1074, 0.5296], ["Ta", 0.6376, 0.4574, 0.8935], ["Ga", 0.7766, 0.4982, 0.5269], ["O", 0.6446, 0.8921, 0.9474], ["O", 0.6865, 0.4258, 0.4843], ["O", 0.2345, 0.7126, 0.9075], ["O", 0.2006, 0.915, 0.8503], ["O", 0.9241, 0.33, 0.729], ["O", 0.2119, 0.4385, 0.65], ["Ga", 0.5393, 0.1958, 0.9012], ["O", 0.7796, 0.1417, 0.5927], ["O", 0.0894, 0.1822, 0.7088], ["O", 0.919, 0.4295, 0.9744], ["Ga", 0.1987, 0.0414, 0.5189], ["Ta", 0.8924, 0.4908, 0.9235], ["Ga", 0.2929, 0.367, 0.9275], ["O", 0.3604, 0.5651, 0.5843], ["Ta", 0.6674, 0.2178, 0.8181], ["O", 0.6292, 0.9737, 0.6167], ["Ta", 0.9907, 0.0216, 0.7826], ["Ga", 0.7937, 0.72, 0.5536], ["O", 0.5236, 0.4719, 0.8118], ["O", 0.0871, 0.2937, 0.8627], ["Ga", 0.0328, 0.596, 0.5357], ["O", 0.2443, 0.9651, 0.6371], ["O", 0.9531, 0.7338, 0.5505], ["Ta", 0.3739, 0.6264, 0.9073], ["Ga", 0.8484, 0.4402, 0.6962], ["Ga", 0.7423, 0.6933, 0.8353], ["Ta", 0.4253, 0.3909, 0.7773], ["O", 0.4259, 0.3343, 0.6532], ["O", 0.9375, 0.2114, 0.9345], ["O", 0.1445, 0.3416, 0.4993], ["O", 0.4265, 0.149, 0.5856], ["O", 0.6359, 0.9478, 0.7112], ["O", 0.6003, 0.3192, 0.8675], ["O", 0.3686, 0.5732, 0.7731], ["Ga", 0.9789, 0.8773, 0.5284], ["O", 0.497, 0.5106, 0.9074], ["O", 0.515, 0.9818, 0.5076], ["Ta", 0.4849, 0.9205, 0.931], ["Ga", 0.5707, 0.8344, 0.5956], ["Ta", 0.2448, 0.9365, 0.7984], ["O", 0.6521, 0.7514, 0.6387], ["O", 0.0901, 0.6426, 0.9728], ["O", 0.3039, 0.7936, 0.7895], ["Ga", 0.9321, 0.9296, 0.6878], ["O", 0.4319, 0.3633, 0.4746], ["O", 0.7485, 0.5904, 0.5807], ["O", 0.5786, 0.5249, 0.6587], ["Ga", 0.4687, 0.5955, 0.6908], ["Ta", 0.1575, 0.416, 0.8362], ["Ta", 0.928, 0.3305, 0.7862], ["O", 0.5493, 0.1231, 0.8504], ["O", 0.9304, 0.9871, 0.5663], ["Ta", 0.235, 0.5676, 0.6168], ["Ga", 0.7985, 0.2316, 0.9083], ["O", 0.1901, 0.7277, 0.623], ["O", 0.312, 0.5114, 0.952], ["O", 0.6265, 0.2964, 0.6332], ["O", 0.1551, 0.0867, 0.7817], ["O", 0.1198, 0.9078, 0.5069], ["O", 0.5017, 0.7701, 0.5517], ["O", 0.9386, 0.9513, 0.8289], ["Ga", 0.4852, 0.6201, 0.8088], ["Ga", 0.9222, 0.8196, 0.8577], ["Ta", 0.616, 0.8104, 0.75], ["O", 0.3439, 0.8915, 0.4676], ["O", 0.26, 0.449, 0.8803], ["O", 0.701, 0.5686, 0.8626], ["Ga", 0.6971, 0.6, 0.6339], ["O", 0.6634, 0.6791, 0.9773], ["Ta", 0.0052, 0.2747, 0.5012], ["Ga", 0.2905, 0.0756, 0.6002], ["Ga", 0.3997, 0.8659, 0.5212], ["O", 0.959, 0.2491, 0.5583], ["O", 0.7581, 0.7657, 0.7331], ["O", 0.1666, 0.2843, 0.9463], ["O", 0.5095, 0.5451, 0.5075], ["O", 0.5014, 0.0768, 0.9388], ["O", 0.1024, 0.3354, 0.7825], ["O", 0.1471, 0.5784, 0.8205], ["O", 0.1091, 0.667, 0.7523], ["Ga", 0.0786, 0.209, 0.9081], ["O", 0.0339, 0.5227, 0.8981], ["O", 0.0612, 0.1274, 0.487], ["Ga", 0.7841, 0.9773, 0.5929], ["O", 0.3252, 0.9785, 0.5523], ["O", 0.4292, 0.2859, 0.9323], ["Ga", 0.0077, 0.1175, 0.5852], ["O", 0.5229, 0.2716, 0.7863], ["O", 0.7115, 0.4709, 0.9441], ["O", 0.8581, 0.642, 0.9325], ["O", 0.6229, 0.6974, 0.7978], ["O", 0.727, 0.8525, 0.5648], ["O", 0.3091, 0.1447, 0.501], ["O", 0.5134, 0.7196, 0.7227], ["Ga", 0.7921, 0.2399, 0.549], ["O", 0.5594, 0.2137, 0.5173], ["O", 0.7716, 0.3356, 0.8006], ["O", 0.9705, 0.7761, 0.6976], ["O", 0.7007, 0.1182, 0.7763], ["O", 0.4425, 0.8386, 0.6322], ["Ga", 0.4209, 0.6339, 0.5399], ["O", 0.4262, 0.8935, 0.9886], ["O", 0.7117, 0.3691, 0.5556], ["O", 0.9386, 0.3493, 0.4548], ["O", 0.9743, 0.4596, 0.8177], ["O", 0.4813, 0.3869, 0.5667], ["O", 0.0949, 0.8901, 0.7718], ["O", 0.902, 0.551, 0.7437], ["O", 0.6643, 0.2207, 0.9386], ["O", 0.1288, 0.8867, 0.9647], ["O", 0.8915, 0.885, 0.4806], ["O", 0.8224, 0.5778, 0.6687], ["O", 0.4554, 0.7343, 0.9359], ["O", 0.0033, 0.1173, 0.641], ["Ta", 0.1667, 0.9158, 0.909], ["O", 0.494, 0.9025, 0.8751], ["O", 0.8956, 0.9914, 0.7392], ["O", 0.1208, 0.552, 0.5779], ["Ga", 0.5028, 0.9874, 0.8291], ["O", 0.2484, 0.1772, 0.6464], ["O", 0.8601, 0.8518, 0.9709], ["O", 0.0934, 0.6304, 0.4845], ["O", 0.4123, 0.6639, 0.8544], ["O", 0.7622, 0.6531, 0.5041], ["O", 0.296, 0.3638, 0.8099], ["O", 0.4728, 0.4511, 0.7218], ["Ga", 0.1108, 0.806, 0.7226], ["O", 0.7753, 0.7957, 0.8782], ["O", 0.3113, 0.7264, 0.5183], ["O", 0.2995, 0.2969, 0.7293], ["O", 0.342, 0.6385, 0.6639], ["O", 0.8968, 0.7011, 0.8184], ["Ga", 0.1441, 0.0746, 0.6675], ["O", 0.1043, 0.0574, 0.9046], ["O", 0.1556, 0.1052, 0.5693], ["Ga", 0.2808, 0.3133, 0.6725], ["O", 0.9327, 0.4785, 0.5216], ["Ga", 0.7543, 0.7662, 0.9391], ["O", 0.8203, 0.3826, 0.889], ["Ga", 0.485, 0.281, 0.6056], ["Ga", 0.2406, 0.6532, 0.7826], ["Ta", 0.2991, 0.812, 0.652], ["O", 0.8806, 0.3307, 0.6526], ["Ga", 0.9967, 0.5999, 0.7887], ["O", 0.0351, 0.7981, 0.8951], ["Ga", 0.7633, 0.2286, 0.6394], ["O", 0.8285, 0.2048, 0.4974], ["O", 0.9472, 0.1746, 0.7956], ["Ta", 0.5526, 0.3721, 0.517], ["O", 0.7074, 0.3912, 0.7094], ["O", 0.5682, 0.2028, 0.7064], ["Ga", 0.6799, 0.8932, 0.6616], ["O", 0.8292, 0.9246, 0.6474], ["O", 0.314, 0.9488, 0.9244], ["O", 0.083, 0.9516, 0.6928], ["O", 0.3753, 0.0223, 0.8002], ["O", 0.7696, 0.1665, 0.8591]]}, "structure_after_r2scan": {"lattice_angstrom": [[11.81, 0.0, 0.0], [0.0, 11.81, 0.0], [0.0, 0.0, 32.887]], "sites_fractional": [["In", 0.9801, 0.9948, 0.4469], ["In", 0.2763, 0.2621, 0.4592], ["In", 0.0244, 0.4968, 0.4411], ["In", 0.2103, 0.7532, 0.4658], ["In", 0.4792, 0.9708, 0.445], ["In", 0.7648, 0.2791, 0.4458], ["In", 0.4827, 0.5014, 0.4431], ["In", 0.7816, 0.7433, 0.4562], ["P", 0.1522, 0.3659, 0.4023], ["P", 0.3766, 0.1243, 0.4053], ["P", 0.1185, 0.8719, 0.4064], ["P", 0.3557, 0.6387, 0.4083], ["P", 0.6205, 0.3801, 0.4004], ["P", 0.8654, 0.1256, 0.4016], ["P", 0.6349, 0.8577, 0.4097], ["P", 0.8809, 0.6194, 0.4037], ["In", 0.0042, 0.2499, 0.3606], ["In", 0.2481, 0.9981, 0.3613], ["In", 0.0006, 0.7514, 0.359], ["In", 0.2579, 0.5054, 0.3584], ["In", 0.4973, 0.246, 0.3587], ["In", 0.7441, 0.9929, 0.3599], ["In", 0.4975, 0.7455, 0.3617], ["In", 0.7508, 0.5016, 0.3579], ["P", 0.125, 0.125, 0.3142], ["P", 0.375, 0.375, 0.3142], ["P", 0.125, 0.625, 0.3142], ["P", 0.375, 0.875, 0.3142], ["P", 0.625, 0.125, 0.3142], ["P", 0.875, 0.375, 0.3142], ["P", 0.625, 0.625, 0.3142], ["P", 0.875, 0.875, 0.3142], ["In", 0.0, 0.0, 0.2693], ["In", 0.25, 0.25, 0.2693], ["In", 0.0, 0.5, 0.2693], ["In", 0.25, 0.75, 0.2693], ["In", 0.5, 0.0, 0.2693], ["In", 0.75, 0.25, 0.2693], ["In", 0.5, 0.5, 0.2693], ["In", 0.75, 0.75, 0.2693], ["P", 0.125, 0.375, 0.2244], ["P", 0.375, 0.125, 0.2244], ["P", 0.125, 0.875, 0.2244], ["P", 0.375, 0.625, 0.2244], ["P", 0.625, 0.375, 0.2244], ["P", 0.875, 0.125, 0.2244], ["P", 0.625, 0.875, 0.2244], ["P", 0.875, 0.625, 0.2244], ["In", 0.0, 0.25, 0.1796], ["In", 0.25, 0.0, 0.1796], ["In", 0.0, 0.75, 0.1796], ["In", 0.25, 0.5, 0.1796], ["In", 0.5, 0.25, 0.1796], ["In", 0.75, 0.0, 0.1796], ["In", 0.5, 0.75, 0.1796], ["In", 0.75, 0.5, 0.1796], ["P", 0.125, 0.125, 0.1347], ["P", 0.375, 0.375, 0.1347], ["P", 0.125, 0.625, 0.1347], ["P", 0.375, 0.875, 0.1347], ["P", 0.625, 0.125, 0.1347], ["P", 0.875, 0.375, 0.1347], ["P", 0.625, 0.625, 0.1347], ["P", 0.875, 0.875, 0.1347], ["In", 0.9902, 0.0111, 0.0902], ["In", 0.2549, 0.2483, 0.0872], ["In", 0.9971, 0.501, 0.0896], ["In", 0.2545, 0.7457, 0.0933], ["In", 0.4951, 0.0073, 0.0892], ["In", 0.7498, 0.2496, 0.0865], ["In", 0.5003, 0.4943, 0.0886], ["In", 0.7558, 0.746, 0.0915], ["P", 0.1243, 0.3767, 0.0435], ["P", 0.3791, 0.1276, 0.037], ["P", 0.1237, 0.8755, 0.0552], ["P", 0.375, 0.6272, 0.0451], ["P", 0.622, 0.3728, 0.0385], ["P", 0.874, 0.1265, 0.0359], ["P", 0.628, 0.8763, 0.0519], ["P", 0.881, 0.6319, 0.0451], ["In", 0.0007, 0.2705, 0.9923], ["In", 0.269, 0.9554, 0.007], ["In", 0.0059, 0.777, 0.0013], ["In", 0.2165, 0.5367, 0.004], ["In", 0.525, 0.2318, 0.9864], ["In", 0.7535, 0.9666, 0.9991], ["In", 0.5175, 0.7451, 0.0049], ["In", 0.7355, 0.5291, 0.0013], ["Ga", 0.0858, 0.6489, 0.9198], ["Ga", 0.8646, 0.6294, 0.7201], ["O", 0.7852, 0.1162, 0.6869], ["Ga", 0.9386, 0.1831, 0.6861], ["Ga", 0.1674, 0.2049, 0.7535], ["Ta", 0.5546, 0.3151, 0.6924], ["O", 0.5568, 0.9007, 0.7857], ["Ga", 0.674, 0.0732, 0.7248], ["O", 0.2633, 0.798, 0.7083], ["Ga", 0.4365, 0.0914, 0.5303], ["Ta", 0.6356, 0.4504, 0.8896], ["Ga", 0.7753, 0.4744, 0.5306], ["O", 0.648, 0.8888, 0.9494], ["O", 0.6847, 0.4066, 0.4878], ["O", 0.2299, 0.701, 0.9106], ["O", 0.1634, 0.8771, 0.849], ["O", 0.9313, 0.3222, 0.72], ["O", 0.2052, 0.4167, 0.6479], ["Ga", 0.5442, 0.1827, 0.9009], ["O", 0.7681, 0.1113, 0.5906], ["O", 0.0668, 0.1273, 0.7155], ["O", 0.9099, 0.4176, 0.9735], ["Ga", 0.1919, 0.028, 0.519], ["Ta", 0.8847, 0.4827, 0.9233], ["Ga", 0.2965, 0.354, 0.9283], ["O", 0.3591, 0.5497, 0.5845], ["Ta", 0.681, 0.2029, 0.8194], ["O", 0.6281, 0.9472, 0.6185], ["Ta", 0.9871, 0.022, 0.7786], ["Ga", 0.7956, 0.6961, 0.5554], ["O", 0.536, 0.4743, 0.8239], ["O", 0.0978, 0.2704, 0.8614], ["Ga", 0.0319, 0.5754, 0.5347], ["O", 0.2474, 0.9432, 0.6381], ["O", 0.954, 0.7131, 0.5506], ["Ta", 0.3726, 0.6206, 0.9108], ["Ga", 0.8324, 0.3961, 0.6848], ["Ga", 0.756, 0.6897, 0.8397], ["Ta", 0.4424, 0.397, 0.7853], ["O", 0.4174, 0.3119, 0.655], ["O", 0.9446, 0.1982, 0.9348], ["O", 0.1419, 0.3281, 0.5], ["O", 0.4161, 0.135, 0.5862], ["O", 0.6403, 0.9189, 0.7122], ["O", 0.6084, 0.3032, 0.8683], ["O", 0.3847, 0.5683, 0.7803], ["Ga", 0.978, 0.8575, 0.5288], ["O", 0.4975, 0.5103, 0.9043], ["O", 0.511, 0.9677, 0.5086], ["Ta", 0.4899, 0.9109, 0.9297], ["Ga", 0.5665, 0.8108, 0.5965], ["Ta", 0.2334, 0.9259, 0.803], ["O", 0.6468, 0.7241, 0.6395], ["O", 0.0906, 0.6357, 0.976], ["O", 0.3045, 0.7905, 0.7902], ["Ga", 0.9253, 0.8861, 0.6903], ["O", 0.4268, 0.3513, 0.4746], ["O", 0.7519, 0.5673, 0.5837], ["O", 0.5771, 0.4976, 0.6607], ["Ga", 0.4682, 0.5716, 0.6913], ["Ta", 0.1608, 0.3956, 0.8358], ["Ta", 0.9296, 0.3424, 0.7799], ["O", 0.5577, 0.1104, 0.8491], ["O", 0.9288, 0.9637, 0.5678], ["Ta", 0.2324, 0.5479, 0.6164], ["Ga", 0.8038, 0.2199, 0.9099], ["O", 0.1863, 0.7055, 0.6248], ["O", 0.3116, 0.5009, 0.9516], ["O", 0.6128, 0.2625, 0.6371], ["O", 0.1508, 0.0808, 0.7888], ["O", 0.1159, 0.8938, 0.5063], ["O", 0.4976, 0.7537, 0.5515], ["O", 0.9411, 0.9511, 0.8264], ["Ga", 0.4932, 0.6232, 0.8181], ["Ga", 0.9328, 0.8248, 0.8592], ["Ta", 0.6121, 0.7871, 0.7515], ["O", 0.3436, 0.8765, 0.4672], ["O", 0.262, 0.4247, 0.8797], ["O", 0.7259, 0.5587, 0.8648], ["Ga", 0.6944, 0.5754, 0.6364], ["O", 0.6632, 0.6771, 0.9778], ["Ta", 0.0006, 0.2668, 0.5029], ["Ga", 0.2836, 0.056, 0.6009], ["Ga", 0.3959, 0.8508, 0.5211], ["O", 0.9531, 0.2273, 0.5595], ["O", 0.7521, 0.7284, 0.7353], ["O", 0.1707, 0.272, 0.9472], ["O", 0.5058, 0.5304, 0.5076], ["O", 0.4931, 0.0673, 0.9354], ["O", 0.1016, 0.3259, 0.7798], ["O", 0.1586, 0.564, 0.8251], ["O", 0.1175, 0.6556, 0.7589], ["Ga", 0.0858, 0.1934, 0.9087], ["O", 0.0295, 0.5147, 0.901], ["O", 0.057, 0.1176, 0.488], ["Ga", 0.7829, 0.9491, 0.5935], ["O", 0.3202, 0.9625, 0.5521], ["O", 0.4384, 0.2823, 0.9322], ["Ga", 0.0025, 0.097, 0.5861], ["O", 0.541, 0.2772, 0.7888], ["O", 0.7002, 0.4615, 0.9415], ["O", 0.8534, 0.6331, 0.9366], ["O", 0.6296, 0.6957, 0.8043], ["O", 0.7243, 0.8266, 0.5654], ["O", 0.3027, 0.1293, 0.501], ["O", 0.5131, 0.6944, 0.7243], ["Ga", 0.789, 0.2189, 0.5499], ["O", 0.5485, 0.1986, 0.5166], ["O", 0.779, 0.3257, 0.7993], ["O", 0.9656, 0.7375, 0.7053], ["O", 0.7018, 0.0981, 0.778], ["O", 0.4407, 0.8127, 0.6331], ["Ga", 0.4159, 0.6187, 0.5395], ["O", 0.4221, 0.891, 0.9865], ["O", 0.7077, 0.3464, 0.559], ["O", 0.9369, 0.3402, 0.4558], ["O", 0.9867, 0.4433, 0.8225], ["O", 0.4802, 0.3717, 0.568], ["O", 0.0988, 0.894, 0.7658], ["O", 0.91, 0.5225, 0.7573], ["O", 0.6694, 0.1984, 0.9396], ["O", 0.1448, 0.8812, 0.9659], ["O", 0.8886, 0.8699, 0.4817], ["O", 0.8181, 0.5469, 0.6735], ["O", 0.4569, 0.7261, 0.9381], ["O", 0.997, 0.094, 0.6418], ["Ta", 0.1729, 0.8987, 0.9094], ["O", 0.5241, 0.8838, 0.8751], ["O", 0.8914, 0.9665, 0.7375], ["O", 0.122, 0.5333, 0.5765], ["Ga", 0.5029, 0.9729, 0.8307], ["O", 0.23, 0.1532, 0.6463], ["O", 0.864, 0.8505, 0.9726], ["O", 0.0893, 0.6136, 0.4837], ["O", 0.3978, 0.6668, 0.8572], ["O", 0.7641, 0.6299, 0.5059], ["O", 0.3029, 0.3533, 0.8067], ["O", 0.4694, 0.4303, 0.726], ["Ga", 0.1123, 0.7841, 0.7244], ["O", 0.7856, 0.796, 0.8805], ["O", 0.3069, 0.7111, 0.5177], ["O", 0.2821, 0.2617, 0.7246], ["O", 0.3405, 0.614, 0.6651], ["O", 0.9101, 0.6986, 0.8224], ["Ga", 0.1338, 0.0416, 0.668], ["O", 0.1202, 0.0447, 0.9043], ["O", 0.1496, 0.0849, 0.5701], ["Ga", 0.2673, 0.2895, 0.6706], ["O", 0.9319, 0.4534, 0.5256], ["Ga", 0.7589, 0.7643, 0.9411], ["O", 0.8202, 0.3682, 0.8896], ["Ga", 0.4782, 0.265, 0.6063], ["Ga", 0.2512, 0.6453, 0.789], ["Ta", 0.297, 0.7894, 0.6533], ["O", 0.8663, 0.289, 0.6461], ["Ga", 0.0094, 0.5913, 0.7973], ["O", 0.0285, 0.7903, 0.9017], ["Ga", 0.7463, 0.1886, 0.6382], ["O", 0.8253, 0.1929, 0.4975], ["O", 0.9399, 0.177, 0.7845], ["Ta", 0.5473, 0.3562, 0.5174], ["O", 0.6997, 0.3514, 0.708], ["O", 0.5544, 0.1674, 0.7108], ["Ga", 0.6799, 0.8638, 0.6624], ["O", 0.8284, 0.8914, 0.6478], ["O", 0.3261, 0.9197, 0.9129], ["O", 0.0763, 0.9046, 0.6839], ["O", 0.3591, 0.0113, 0.8162], ["O", 0.7819, 0.1542, 0.8598]]}, "definitions": "The barrier for holes is the channel's valence edge less the insulator's, and that for electrons is the insulator's conduction edge less the channel's. By our own rule, the glass's valence edge passes over one filled level for every 20 anions, which in oxides usually puts it 0.2 to 0.7 eV under the highest, and with nitrogen can put it further. Its conduction edge passes over up to as many empty levels that are spread over fewer than ten atoms.", "run_times": ["r²SCAN and HSE06 on the channel's crystal in our DFT code (8 atoms): 28 s on 16 vCPUs (AMD EPYC).", "melt, quench and vibrations of the glass with PET-MAD, 6 runs (112 atoms): 1,640 to 2,777 s each on 4 vCPUs (AMD EPYC).", "r²SCAN relaxation of the glass in our DFT code, 6 runs (112 atoms): 153 to 510 s each on 16 vCPUs (AMD EPYC, Intel Xeon).", "levels of the glass in our DFT code, once with HSE06 and twice with dielectric-dependent PBE0, 6 runs (112 atoms): 334 to 880 s each on 16 vCPUs (AMD EPYC, Intel Xeon).", "melt and quench of the insulator on the channel with PET-MAD, 10 runs (257 atoms): 969 to 1,777 s each on 16 vCPUs (AMD EPYC, Intel Xeon).", "r²SCAN relaxation of the stack in our DFT code, 10 runs (257 atoms): 211 to 493 s each on 16 vCPUs (AMD EPYC, Intel Xeon)."]}